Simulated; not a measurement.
{"formula": "GaSb", "space_group": "F-43m", "property": "an insulator's quasiparticle gap, as photoemission measures it", "method": {"name": "G₀W₀, starting from the crystal as relaxed in r²SCAN+rVV10", "program": "dft", "settings": {"start": "r²SCAN"}, "as_run": ["G₀W₀ from r²SCAN, by the DFT code, on the structure that r²SCAN+rVV10 relaxed in the DFT code, with the screening's full dependence on frequency and without spin–orbit coupling or phonons."], "by_quantity": ["band gap, least direct gap: G₀W₀ from r²SCAN"], "in_general": "One step of many-body perturbation theory corrects a starting functional's band edges for screened exchange and correlation. Excitons, phonons and spin–orbit coupling, which usually lower absorption edges, are left out. Started from r²SCAN it averaged 0.1 eV above 24 simple solids' measured gaps, and started from HSE06 0.3, scattering by 0.2. From r²SCAN, shallow filled d levels left gaps too narrow, by 1.4 eV in CuCl and 0.5 in ZnO, probably partly because our basis is incomplete. The DFT code calculates the quasiparticle levels. Our own scripts extrapolate them in plane waves and k-points, interpolate the corrections onto the crystal's denser bands, and for heavy atoms may estimate spin–orbit coupling from its effect in r²SCAN."}, "notes": ["G₀W₀ from r²SCAN, by the DFT code, on the structure that r²SCAN+rVV10 relaxed in the DFT code, with the screening's full dependence on frequency and without spin–orbit coupling or phonons."], "values": {"band_gap_by_G₀W₀_from_r²SCAN_in_eV": 0.92, "least_direct_gap_by_G₀W₀_from_r²SCAN_in_eV": 0.92, "excess_of_the_least_direct_gap_over_the_band_gap_by_G₀W₀_from_r²SCAN_in_eV": 0}, "structure": {"cell": {"a": 6.104}, "sites": [["Ga", "4a", 0, 0, 0], ["Sb", "4c", 0.25, 0.25, 0.25]], "relaxed_in": "r²SCAN+rVV10", "starting_structure": "a calculated one from the Materials Project"}, "notes_on_the_results": {"notes": ["Band gap by G₀W₀: 0.92 eV, direct, at Γ.", "In r²SCAN without rVV10, G₀W₀'s two edge states lie 0.52 eV apart. With bare exact exchange in place of r²SCAN's exchange and correlation they would lie 5.2 eV apart, so screening takes back 4.3 eV. The quasiparticles' weights Z are 0.76 at the top and 0.77 at the bottom.", "Convergence: 343 k-points, with the screening and the empty bands cut off at 100 eV, give an unconverged 1.00 eV. Extrapolating the mesh, from 128 and 343 points, changes that by +0.05 eV. Extrapolating the basis, by runs with harder PAW files and cutoffs of up to 600 eV on a coarser mesh, changes it by −0.13 eV. The numerical error is about ±0.07 eV, mostly from the basis.", "Spin–orbit coupling narrows r²SCAN's gap by 0.22 eV, and with its effect on each edge G₀W₀ would give about 0.70 eV."], "on_the_method": {"caveats": ["The numerical error is about ±0.07 eV, mostly from the basis."], "uncertainty_of_the_calculation": {"band gap": "0.07 eV"}}}, "run_times": {"this_calculation": ["G₀W₀@r²SCAN quasiparticle energies with their ground state, 6 runs (2 atoms): from 4 s (2×2×2 k-mesh, 143 bands, 100 eV screening cutoff) to 8.7 min (2×2×2 k-mesh, 1,919 bands, 600 eV screening cutoff) on 4 vCPUs (Intel Xeon), summing to 17 min.", "r²SCAN+rVV10 single point with band energies (2 atoms, 7×7×7 k-mesh, bands at 25 k-points): 3 s on 4 vCPUs (Intel Xeon).", "r²SCAN single point, 2 runs (2 atoms): 2 s (6×6×6 k-mesh) and 2 s (9×9×9 k-mesh) on 4 vCPUs (Intel Xeon).", "r²SCAN single point with band energies, 2 runs (2 atoms, 7×7×7 k-mesh): 2 s (bands at 9 k-points) and 3 s (bands at 83 k-points) on 4 vCPUs (Intel Xeon).", "r²SCAN+SOC single point with band energies (2 atoms, 7×7×7 k-mesh, with a search for the band edges over many further k-points): 11 s on 4 vCPUs (Intel Xeon).", "Together these used 69 vCPU-minutes."]}}